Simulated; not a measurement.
{"formula": "Sr2CeYCu2RuO10", "space_group": "I4mm", "property": "Mössbauer parameters", "of": {"nucleus": "99Ru"}, "method": {"name": "r²SCAN", "program": "dft", "known_error": "In our tests its isomer shifts missed 11 measured ones by 0.06 mm/s on average, of a range of 1.9."}, "notes": ["The parameters are for atoms at rest. Velocities are for the γ ray of 89.4 keV. They are calculated without the U, on the structure and in the magnetic order that r²SCAN+U gave. The coupling is eQVzz, for the excited level's tabulated quadrupole moment Q of +231 mb (Stone, IAEA, INDC(NDS)-0833, 2021).", "The hyperfine field rests on the calculated magnetic order, leaves out its orbital and dipolar parts, which can be as large, and isn't given as a value. In our tests on two oxides, with parallel spins, it was 0.9 and 2.9 times the measured one.", "The isomer shift is against Ru metal, from the density at the nucleus by a straight line that is fitted to the measured shifts of 11 sites. Four of those are complex ions, which we calculated in salts of our own choice. We haven't compared this nucleus's calculated couplings with measured ones.", "Spin–orbit coupling is left out, which can move the gradients at and beside Ce. In our tests it moved some heavy elements' by next to nothing, and Bi's in Bi₂Se₃ by over half.", "The gradients are those of the magnetic state, whose order, uneven filling of the orbitals or slight distortion can give a site a gradient or an asymmetry that the structure's symmetry forbids.", "The gradient at Ru depends on how its open d shell is filled, which spin–orbit coupling, left out here, can change. In our tests on four salts of Fe with nearly degenerate d orbitals, the splittings were mostly 1.6 to 3 times too large.", "The remaining notes are on the crystal's structure and ground state.", "r²SCAN+U can choose the wrong magnetic order, or give one to a crystal that really has none.", "Where Cu is beyond divalent, the gap and the moments can be false: r²SCAN with a U gave both to LaCuO₃, whose films are paramagnetic metals (Wang et al., arXiv:2504.07369, 2025)."], "caution": "The crystal's structure or ground state is in some doubt; see the notes after the results.", "values": {"sites": {"Ru": {"isomer_shift_mm_per_s": 0.02, "quadrupole_coupling_mm_per_s": -0.91, "Vzz_1e21_V_per_m2": -11.7, "asymmetry": 0, "Vzz_axis": "along c (towards a neighbouring O)", "contact_hyperfine_field_T": null}}}, "structure": {"cell": {"a": 3.845, "c": 28.439}, "sites": [["Sr", "2a", 0, 0, 0], ["Sr", "2a", 0, 0, 0.158], ["Ce", "2a", 0, 0, 0.2883], ["Y", "2a", 0, 0, 0.8776], ["Cu", "2a", 0, 0, 0.4352], ["Cu", "2a", 0, 0, 0.7259], ["Ru", "2a", 0, 0, 0.5814], ["O", "2a", 0, 0, 0.514], ["O", "2a", 0, 0, 0.6501], ["O", "4b", 0, 0.5, 0.0825], ["O", "4b", 0, 0.5, 0.233], ["O", "4b", 0, 0.5, 0.3311], ["O", "4b", 0, 0.5, 0.4306]], "relaxed_in": "r²SCAN+U (U = 3 eV on Cu)", "starting_structure": "a calculated one from the Materials Project"}, "ground_state": {"method": "r²SCAN+U", "program": "dft", "energy_above_hull_meV_per_atom": 37, "magnetic_order": "antiferromagnetic"}, "notes_on_the_results": {"notes": ["At Ru the calculation gives a contact hyperfine field of size 42.7 T.", "By Löwdin's projections, Ru's d orbitals hold 5.99 electrons, and dxy + dx²−y² − (dxz + dyz)/2 − dz² is −0.13, with z along the axis of Vzz. These counts move charge from anions to cations, so they compare only between sites with like neighbours, and to about 0.03 electron. A positive imbalance makes Vzz more positive, but uneven p orbitals, which aren't counted, often outweigh it.", "The remaining notes are on the crystal's structure and ground state.", "The electrons with a U may settle in several states, and this is the lowest that a search found in this cell.", "The crystal has moments on Ru, which has no U, and in our tests on such compounds so narrow a gap in r²SCAN+U was typically a seventh of HSE06's.", "The ground state leaves out spin–orbit coupling, which is strong on Ru, and can change or remove the moments, and with them the order and any gap."]}, "run_times": {"this_property": ["r²SCAN single point, 4 runs (34 atoms, spin-polarised): from 68 s (36 k-points) to 5.3 min (243 k-points) on 16 vCPUs (Intel Xeon), summing to 14 min.", "r²SCAN single point with electric field gradients, 2 runs (34 atoms, spin-polarised): 3.7 min (128 k-points) and 8.2 min (240 k-points) on 16 vCPUs (Intel Xeon).", "Together these used 6.9 vCPU-hours."]}}